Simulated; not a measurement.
{"formula": "Ti2NbSi2", "space_group": "P4/mbm", "property": "plasma frequency and Fermi velocity", "method": {"name": "r²SCAN", "program": "The DFT code and BoltzTraP2 26.3.1", "known_error": "In our tests on 28 metals, its plasma frequencies missed the measured ones by 13% in the median and were mostly too high, most of all in the magnets Fe and FeSn, at 1.7 and 2.6 times the measured."}, "notes": ["BoltzTraP2 interpolated the bands from 140 irreducible k-points. The sums over the Fermi surface are at 300 K, without spin–orbit coupling. The plasma frequency is Drude's, unscreened. All electrons are taken to have one mean free path λ, which isn't calculated. Correlations that make electrons heavier are left out."], "values": {"plasma_frequency_eV": 3.43, "rms_fermi_velocity_1e5_m_per_s": 3.92, "resistivity_times_mean_free_path_1e-16_ohm_m2": 17.4, "lowest_plasma_frequency_eV": 3.2, "highest_plasma_frequency_eV": 3.84, "resistivity_times_mean_free_path_along_best_axis_1e-16_ohm_m2": 13.3, "resistivity_times_mean_free_path_along_worst_axis_1e-16_ohm_m2": 20.7}, "structure": {"cell": {"a": 6.7, "c": 3.419}, "sites": [["Ti", "4g", 0.1731, 0.6731, 0], ["Nb", "2b", 0, 0, 0.5], ["Si", "4h", 0.3744, 0.8744, 0.5]], "relaxed_in": "r²SCAN", "starting_structure": "a calculated one from the Alexandria database"}, "ground_state": {"method": "r²SCAN", "program": "dft", "energy_above_hull_meV_per_atom": 21, "magnetic_order": "none"}, "notes_on_the_results": {"notes": ["The plasma frequency is 3.20 eV in the ab plane and 3.84 along c, with a root mean square of 3.43. On their own k-mesh, these sums have 0.45 states per eV and atom at the Fermi level.", "The resistivity times λ is 20.7 × 10⁻¹⁶ Ω m² in the ab plane and 13.3 along c, with a harmonic mean of 17.4."]}, "run_times": {"this_property": ["r²SCAN single point with band energies (10 atoms, 300 k-points, bands at 60 k-points): 14 s on 4 vCPUs (AMD EPYC).", "r²SCAN single point with band energies, 2 runs (10 atoms, 300 k-points): 7 s (bands at 140 k-points) and 12 s (bands at 320 k-points) on 16 vCPUs (AMD EPYC).", "BoltzTraP2, band interpolation and Boltzmann transport, 2 runs (10 atoms): 3 s (8 bands, 60 irreducible k-points) and 3 s (9 bands, 140 irreducible k-points) on 4 vCPUs (Intel Xeon).", "Together these used 6.4 vCPU-minutes."]}}